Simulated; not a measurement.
{"formula": "Sr2MnZn2As2O2", "space_group": "I4/mmm", "property": "magnetic moments under pressure", "method": {"name": "r²SCAN, from cells of slightly less and more volume with the shape and atoms relaxed, at 0 K", "program": "dft", "known_error": "In our tests of r²SCAN on three strongly magnetic metals, the net moment's fall with pressure was within 12% of the measured one in two of them, but three times too small in YFe₂, and in 29 crystals whose d ln m/d ln V was 1 or more, another meta-GGA found no magnetic order in half, and typically differed by a factor of two in the rest."}, "notes": ["The remaining notes are on the crystal's structure and ground state.", "r²SCAN can give a metal moments that are too large, or that the real one lacks, and can choose the wrong order."], "structure": {"cell": {"a": 4.136, "c": 18.596}, "sites": [["Sr", "4e", 0, 0, 0.4124], ["Mn", "2a", 0, 0, 0], ["Zn", "4d", 0, 0.5, 0.25], ["As", "4e", 0, 0, 0.1692], ["O", "4c", 0, 0.5, 0]], "relaxed_in": "r²SCAN", "starting_structure": "a calculated one from the Materials Project"}, "values": {"log_moment_slope_with_log_volume": 0.14, "hydrostatic_bulk_modulus_GPa": 68.6}, "ground_state": {"method": "r²SCAN", "program": "dft", "energy_above_hull_meV_per_atom": 10, "magnetic_order": "antiferromagnetic"}, "notes_on_the_results": {"notes": ["With 2% less and more volume (steps of 0.02 in ln V), and the shape and atoms relaxed, in the same magnetic order, the pressure changes by +1.40 and −1.35 GPa, which is a bulk modulus of 68.6 GPa. Each 1% of volume changes a by 0.21% and c by 0.58%.", "The integral of the spin density's size, which is 0.54 μB per atom, changes by −0.39% when squeezed and by +0.19% when stretched, so d ln m/d ln V is 0.14."]}, "run_times": {"this_property": ["r²SCAN relaxation in a fixed cell, 5 runs (18 atoms, 288 k-points, spin-polarised): from 23 s (2 steps) to 36 s (3 steps) on 16 vCPUs (AMD EPYC), summing to 2.5 min."]}}